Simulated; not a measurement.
{"formula": "NaBa3Ru2O9", "space_group": "P6_3/mmc", "property": "orbital make-up of the electronic states", "method": {"name": "r²SCAN, with Löwdin's projections of the states", "program": "our DFT code", "known_error": "In our tests on 61 crystals, our DFT code and VASP agreed within 0.05 eV on a centre and 1 point on a share nine times in ten, but another choice of orbitals often changes a share by 10 to 60% of itself, and typically moves a centre by 0.1 eV, or by 0.3 for an early metal's d and 0.7 for a metal's p."}, "notes": ["Our DFT code projects the states on free atoms' orbitals, made orthogonal by Löwdin's method, and our own script averages over energy, so counts and shares are approximate.", "A shell's centre is the mean energy of the middle 80% of its filled states, over all its element's atoms, and its marks are the means around their 10% and 90% points. Its count includes its share of the bonds, so a formally empty shell has one too.", "What a shell has below the lowest energy that is counted, as in the 2s bands of N, O and F, is left out, so its count can be short.", "Energies are from the Fermi level, and states are counted down to −12 eV, or −17 for Ba 5p. A shell may have gaps between its marks, so its centre is a mean and needn't be a level. Weight in a distant band can pull a mark far out, and the centre too.", "Densities of states are of both spins, and are converged to about 5%, except beside narrow peaks and in dips. Those at the Fermi level are averaged over about 0.1 eV, so beside a steep edge they take in its tail.", "The rest of the states lies in shells that aren't named, such as most elements' outer s, or in no orbital, as between the atoms. Most metals' empty p shells aren't projected on, so their neighbours' counts and shares take in part of that weight.", "The empty d shell of Ba is projected on for the shares, and not for the counts.", "The d shell of Ba is wide enough to take in part of the neighbours' states, so its weight at the Fermi level can be too high.", "These states are calculated without spin–orbit coupling, which would split Ba 5p.", "The remaining notes are on the crystal's structure and ground state.", "Without a U, r²SCAN can turn an insulating oxide or halide with moments into a metal.", "r²SCAN can give a metal moments that are too large, or that the real one lacks, and can choose the wrong order."], "caution": "The crystal's structure or ground state is in some doubt; see the notes after the results.", "structure": {"cell": {"a": 5.865, "c": 14.484}, "sites": [["Na", "2a", 0, 0, 0], ["Ba", "2b", 0, 0, 0.25], ["Ba", "4f", "1/3", "2/3", 0.0913], ["Ru", "4f", "1/3", "2/3", 0.6549], ["O", "6h", 0.5174, 0.0348, 0.25], ["O", "12k", 0.1774, 0.3548, 0.5899]], "relaxed_in": "r²SCAN", "starting_structure": "a measured one from the Crystallography Open Database"}, "values": {"filled_shells": {"Ba 5p": {"electrons_per_atom": 5.9, "centre_eV": -11.73, "lower_mark_eV": -12.0, "upper_mark_eV": -11.0}, "Ru 4d": {"electrons_per_atom": 5.5, "centre_eV": -4.73, "lower_mark_eV": -6.3, "upper_mark_eV": -0.4}, "O 2p": {"electrons_per_atom": 5.0, "centre_eV": -3.02, "lower_mark_eV": -5.7, "upper_mark_eV": -1.2}}, "states_at_the_fermi_level_per_eV_per_atom": 0.31, "mean_states_per_eV_per_atom_in_ranges_from_the_fermi_level": {"−1.5 to 0 eV": 0.39, "−0.3 to 0 eV": 0.35, "0 to 0.3 eV": 0.22, "0 to 1.5 eV": 0.22}, "shares_at_the_fermi_level_percent": {"O 2p": 54, "Ru 4d": 39, "Ba 5d": 3, "the rest": 3}, "states_at_the_fermi_level_per_eV_per_atom_of_its_element": {"Ba 5d": 0.053, "Ru 4d": 0.9, "O 2p": 0.27}}, "ground_state": {"method": "r²SCAN", "program": "our DFT code", "energy_above_hull_meV_per_atom": 0, "magnetic_order": "antiferromagnetic"}, "notes_on_the_results": {"notes": ["Within 1.5 eV of the Fermi level the density of states, per eV and atom and averaged over about 0.1 eV, is highest (0.98) at −1.40 eV. It stays above half of that from −2.78 to −1.27 eV, which reaches beyond those 1.5 eV. Unaveraged, it is under 0.002, as in a gap or a very light band, from about +0.17 to +0.97 eV.", "The remaining notes are on the crystal's structure and ground state.", "The Ru ions lie on a symmetry axis and, by a rough count from the net moment, may have their d level partly filled. Uniform strains that split it led to no clearly lower state, but no run started from a Jahn–Teller distortion that alternates from ion to ion. So r²SCAN could have missed a gap that needs such a distortion, or an order of the orbitals or charges.", "The ground state's Fermi level lies about 0.1 eV below a gap of about 0.9 eV, with 2 holes between them for every 30 atoms.", "The ground state leaves out spin–orbit coupling, which is strong on Ru, and can change or remove the moments, and with them the order and any gap."]}, "run_times": {"this_property": ["Our DFT code, r²SCAN single point with density of states, 2 runs (30 atoms, 147 k-points, 845-point k-mesh for the density of states, spin-polarised): 2.6 to 2.8 min each on 16 vCPUs (AMD EPYC).", "Of these, the runs added for the analysis of the shells (methods run: r²SCAN) used 42 vCPU-minutes.", "Of these, the runs added for the analysis of the Fermi level (methods run: r²SCAN) used 45 vCPU-minutes.", "A calculation may also rest on runs that weren't added for it."]}}